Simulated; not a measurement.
{"formula": "C12H10Cl3P", "space_group": "C2/c", "property": "spin–orbit splittings at the band edges", "method": {"name": "r²SCAN with spin–orbit coupling", "program": "dft", "known_error": "In our tests on 11 semiconductors with no atom heavier than tellurium, r²SCAN's split-off energies were typically 5% under the measured ones (in Carrier and Wei, arXiv:cond-mat/0403409), while its gaps are usually too narrow, and its spin splittings have had only one test against measurement (Sakano et al., arXiv:1205.3005)."}, "notes": ["The bands, and so the gap, were made self-consistent with spin–orbit coupling, with no atom moved.", "The crystal has an inversion, which with time reversal keeps every level twofold, so no band's spins are split.", "Coordinates of k are in the reciprocal axes of the conventional cell.", "The remaining notes are on the crystal's structure and ground state.", "In a crystal of molecules, the gap in r²SCAN+rVV10 was typically 35 to 45% narrower than by G₀W₀ in our tests."], "values": {"r²SCAN_gap_without_the_coupling_eV": 3.79, "r²SCAN_gap_with_the_coupling_eV": 3.79, "valence_top_at": "zone-boundary point k = (1, 0, 0)", "conduction_bottom_at": "near k = (0.79, 0.04, −0.54)", "valence_spin_splitting_meV": 0, "valence_spin_splitting_coefficient_α_eV_Å": 0, "conduction_spin_splitting_meV": 0, "conduction_spin_splitting_coefficient_α_eV_Å": 0}, "structure": {"cell": {"a": 14.406, "b": 10.604, "c": 7.879, "beta": 96.53}, "sites": [["C", "8f", 0.1099, 0.3234, 0.3033], ["C", "8f", 0.1118, 0.4423, 0.3787], ["C", "8f", 0.1922, 0.2635, 0.271], ["C", "8f", 0.1975, 0.5006, 0.4235], ["C", "8f", 0.2199, 0.0602, 0.604], ["C", "8f", 0.2226, 0.1782, 0.6815], ["H", "8f", 0.0481, 0.4898, 0.4029], ["H", "8f", 0.1531, 0.0162, 0.5633], ["H", "8f", 0.1583, 0.226, 0.7021], ["H", "8f", 0.1899, 0.1711, 0.2122], ["H", "8f", 0.1988, 0.4071, 0.9826], ["P", "4e", 0, 0.2437, 0.25], ["Cl", "4e", 0, 0.0531, 0.25], ["Cl", "8f", 0.0243, 0.2415, 0.9729]], "relaxed_in": "r²SCAN+rVV10", "starting_structure": "a measured one from the Crystallography Open Database"}, "ground_state": {"method": "r²SCAN+rVV10", "program": "dft", "energy_above_hull_meV_per_atom": 151, "magnetic_order": "none"}, "notes_on_the_results": {"notes": ["Without the coupling, neither edge is a threefold level that lies clear of the other bands, so no split-off energy is given."]}, "run_times": {"this_property": ["r²SCAN single point, 2 runs (52 atoms): 8 s (18 k-points) and 11 s (72 k-points) on 16 vCPUs.", "r²SCAN single point with band energies, 3 runs (52 atoms, 18 k-points): from 13 s (bands at 59 k-points) to 27 s (bands at 15 k-points) on 16 vCPUs, summing to 58 s.", "r²SCAN+SOC single point with band energies (52 atoms, 18 k-points, with a search for the band edges over many further k-points): 15 s on 16 vCPUs (AMD EPYC).", "Together these used 25 vCPU-minutes."]}}